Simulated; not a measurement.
{"formula": "In2HfF11", "space_group": "Ibam", "property": "magnetic ground state among collinear orders", "method": {"name": "r²SCAN", "program": "dft", "known_error": "On insulators without a U in our tests, it told rightly whether a magnet has a net moment or is an antiferromagnet in 124 of 135, missed measured ordered moments by 0.4 μB on average, and gave an order to 9 of 22 that really have none. Its competing phases and elements may have used any of our builds. Put on one zero, their energies agreed within 0.13 meV per atom in nine of ten, but about one magnetic run in fifty ended in another state."}, "notes": ["The moments are spins alone, and a site's is that within a sphere whose radius is about 0.4 of its atom's shortest bond.", "A label such as F1 counts that element's sites, in the structure's order.", "The values with spin–orbit coupling rest on a further run, with no atom moved and the spins started along c. All the others leave it out.", "Where the moments lie on non-metals, the gap in r²SCAN can be far narrower than a hybrid functional's."], "caution": "Some of these results are doubtful; see the notes after them.", "structure": {"cell": {"a": 7.791, "b": 9.784, "c": 10.275}, "sites": [["In", "8j", 0.1661, 0.305, 0], ["Hf", "4a", 0, 0, 0.25], ["F", "4d", 0.5, 0, 0], ["F", "8j", 0.1067, 0.6897, 0], ["F", "16k", 0.0973, 0.1662, 0.1457], ["F", "16k", 0.2078, 0.0728, 0.3638]], "relaxed_in": "r²SCAN", "starting_structure": "a calculated one from the Alexandria database"}, "values": {"magnetic_order": "ferromagnetic", "kind_of_order_is_decided_in_this_method": false, "net_moment_μB_per_formula_unit": 1.0, "magnetisation_T": 0.06, "site_moments_μB": {"F1": 0.58, "F2": 0.2}, "with_spin_orbit": {"sizes_of_spin_moments_μB": {"F": {"from": 0.0, "to": 0.58}}, "net_spin_moment_μB_per_formula_unit": 1.0}, "without_it_on_the_same_k_points": {"sizes_of_spin_moments_μB": {"F": {"from": 0.0, "to": 0.58}}, "net_spin_moment_μB_per_formula_unit": 1.0}, "list_of_orders": [{"order": "spins opposed in none of the F1–F1 pairs at 5.14 Å and half at 6.25 Å", "energy_meV_per_magnetic_atom": -0.1}, {"order": "spins opposed in all of the F1–F1 pairs at 5.14 Å and half at 6.25 Å", "energy_meV_per_magnetic_atom": -0.1}, {"order": "spins opposed in all of the F1–F1 pairs at 5.14 Å and none at 6.25 Å", "energy_meV_per_magnetic_atom": 0.0}, {"order": "parallel spins", "energy_meV_per_magnetic_atom": 0}]}, "ground_state": {"method": "r²SCAN", "program": "dft", "energy_above_hull_meV_per_atom": 83}, "notes_on_the_results": {"notes": ["By their coarse meshes of k-points, the list's energies can be several meV off.", "The lowest orders that were compared lie within 1 meV per magnetic atom of each other, so in this method the crystal would order only below about 10 K, if at all, unless other pairs of spins couple more strongly.", "The magnetic order is undecided, since the lowest states are too close to rank with confidence. One of them has opposed spins and no net moment, and the values are for another.", "This is the lowest state found from eight collinear starts. The list's distances and energies, per magnetic atom, are from rougher runs with fewer k-points, on the structure relaxed from parallel spins. With the full k-points, and relaxed only where that promised a gain, the best other state lies within 0.1 meV per magnetic atom of it. The list leaves out further states, from 0.0 up. The atoms that count as magnetic here are 1/11 of the F."]}}